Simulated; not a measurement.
{"formula": "MnCu6Au2", "space_group": "C2/m", "property": "Mössbauer parameters", "of": {"nucleus": "197Au"}, "method": {"name": "r²SCAN", "program": "dft", "known_error": "Those of linear gold(I) were 11 to 38% too small, and those of square-planar gold(III) up to 1.9 mm/s off, most of all where the measured one is near zero. These runs use the DFT code's usual PAW data, as the ground state did."}, "notes": ["The hyperfine field rests on the calculated magnetic order, leaves out its orbital and dipolar parts, which can be as large, and isn't given as a value. It has hardly been tested at this nucleus, and may be several times off.", "Spin–orbit coupling is left out, which can move the gradients at and beside Au. In our tests it moved some heavy elements' by next to nothing, and Bi's in Bi₂Se₃ by over half.", "The gradients are those of the magnetic state, whose order, uneven filling of the orbitals or slight distortion can give a site a gradient or an asymmetry that the structure's symmetry forbids.", "The line was fitted to shifts from −1.47 to +2.45 mm/s, so one outside that range may be further off.", "The remaining notes are on the crystal's structure and ground state.", "r²SCAN can give a metal moments that are too large, or that the real one lacks, and can choose the wrong order."], "values": {"sites": {"Au": {"isomer_shift_mm_per_s": null, "quadrupole_splitting_mm_per_s": 0.65, "Vzz_1e21_V_per_m2": 5.62, "asymmetry": 0.74, "Vzz_axis": "along b", "contact_hyperfine_field_T": null}}}, "structure": {"cell": {"a": 11.308, "b": 3.687, "c": 6.034, "beta": 108.3}, "sites": [["Mn", "2b", 0, 0.5, 0], ["Cu", "4i", 0.1737, 0, 0.9991], ["Cu", "4i", 0.2731, 0, 0.6739], ["Cu", "4i", 0.3795, 0, 0.3208], ["Au", "4i", 0.0593, 0, 0.3318]], "relaxed_in": "r²SCAN", "starting_structure": "a calculated one from the Alexandria database"}, "ground_state": {"method": "r²SCAN", "program": "dft", "energy_above_hull_meV_per_atom": 40, "magnetic_order": "antiferromagnetic"}, "notes_on_the_results": {"notes": ["The parameters are for atoms at rest. Velocities are for the γ ray of 77.3 keV. The splitting has the sign of eQVzz, for the ground level's tabulated quadrupole moment Q of +547 mb (Stone, IAEA, INDC(NDS)-0833, 2021).", "At Au the isomer shift comes out as +3.18 mm/s.", "At Au the calculation gives a contact hyperfine field of size 85.8 T.", "By Löwdin's projections in the DFT code, Au's d orbitals hold 9.72 electrons, and dxy + dx²−y² − (dxz + dyz)/2 − dz² is 0.00, with z along the axis of Vzz. These counts move charge from anions to cations, so they compare only between sites with like neighbours, and to about 0.03 electron. A positive imbalance makes Vzz more positive, but uneven p orbitals, which aren't counted, often outweigh it.", "The isomer shift is against a source in Pt, from the density at the nucleus by a straight line that is fitted to the measured shifts of 12 sites. It misses those by nearly a fifth of their range, so the shift isn't given as a value."]}, "run_times": {"this_property": ["r²SCAN single point with electric field gradients (18 atoms, 810 k-points, spin-polarised): 4.3 min on 60 vCPUs (Intel Xeon).", "r²SCAN single point with electric field gradients on a coarser k-mesh as a check (18 atoms, 392 k-points, spin-polarised): 2.7 min on 16 vCPUs (Intel Xeon).", "r²SCAN single point (18 atoms, 392 k-points, spin-polarised): 3.1 min on 16 vCPUs (AMD EPYC).", "Together these used 5.9 vCPU-hours."]}}